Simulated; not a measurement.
{"formula": "LaCoPO", "space_group": "P4/nmm", "property": "magnetic moments under pressure", "method": {"name": "r²SCAN, from cells of slightly less and more volume with the shape and atoms relaxed, at 0 K", "program": "dft", "known_error": "In our tests of r²SCAN on three strongly magnetic metals, the net moment's fall with pressure was within 12% of the measured one in two of them, but three times too small in YFe₂, and in 29 crystals whose d ln m/d ln V was 1 or more, another meta-GGA found no magnetic order in half, and typically differed by a factor of two in the rest."}, "notes": ["The remaining notes are on the crystal's structure and ground state.", "r²SCAN can give a metal moments that are too large, or that the real one lacks, and can choose the wrong order."], "caution": "The crystal's structure or ground state is in some doubt; see the notes after the results.", "values": {"log_moment_slope_with_log_volume": 0.66, "hydrostatic_bulk_modulus_GPa": 107}, "structure": {"origin_choice": 2, "cell": {"a": 3.942, "c": 8.415}, "sites": [["La", "2c", 0.25, 0.25, 0.3481], ["Co", "2a", 0.75, 0.25, 0], ["P", "2c", 0.25, 0.25, 0.8775], ["O", "2b", 0.75, 0.25, 0.5]], "relaxed_in": "r²SCAN", "starting_structure": "a calculated one from the Materials Project"}, "ground_state": {"method": "r²SCAN", "program": "dft", "energy_above_hull_meV_per_atom": 0, "magnetic_order": "ferromagnetic", "kind_of_order_is_decided_in_this_method": false}, "notes_on_the_results": {"notes": ["With 2% less and more volume (steps of 0.02 in ln V), and the shape and atoms relaxed, in the same magnetic order, the pressure changes by +2.24 and −2.04 GPa, which is a bulk modulus of 107 GPa. Each 1% of volume changes a by 0.26% and c by 0.49%.", "The integral of the spin density's size, which is 0.18 μB per atom, changes by −1.26% when squeezed and by +1.40% when stretched, so d ln m/d ln V is 0.66. The net moment changes by −0.003 and +0.005 μB per formula unit.", "The remaining notes are on the crystal's structure and ground state.", "The magnetic order is undecided, since the lowest states are too close to rank with confidence."]}, "run_times": {"this_property": ["r²SCAN relaxation in a fixed cell, 5 runs (8 atoms, 648 k-points, spin-polarised): from 17 s (2 steps) to 21 s (3 steps) on 16 vCPUs (AMD EPYC), summing to 98 s."]}}